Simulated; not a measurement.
{"property": "how strain changes a point defect's energies", "host": "fluorite-type NiSi2", "formula": "NiSi2", "defect": "Mg on a site of Ni", "symbol": "Mg_Ni", "method": "Plane-wave PAW DFT, in a supercell of 96 sites with 6×6×6 k-points, Methfessel–Paxton smearing of 0.2 eV and the defect's own symmetry, at 0 K and without vibrations, dispersion or spin–orbit coupling. It started on that site and was rattled and relaxed, and no other site was searched. PBEsol relaxed the atoms to 0.005 eV/Å without strain, and to 0.01 at each strain of the series. r²SCAN and RPBE each moved the atoms again, without strain. Each method has its own lattice and elastic constants, and its cutoff's middle is 390 eV in PBEsol, 570 eV in r²SCAN and 390 eV in RPBE. Each relaxed cell was searched for lower electronic states of that symmetry. A strained one starts from the unstrained structure and magnetic order, so another form may come lower under strain. Dipoles come from the stress less the perfect supercell's, averaged over the defect's own symmetry.", "known_error": "On about 4×4×4 k-points the main method (PBEsol, or RPBE in Fe, Co and Ni) missed 63 measured volumes of solutes and vacancies in elemental metals by just over 25% of their mean size on average, with every clear sign right, which narrowly fails a mark that was set beforehand. It was worst in iron and for both vacancies that were checked, whose contractions came out about twice the measured ones. No compound was checked. The series' departures from straight lines depend on the k-mesh, and are unsure.", "definitions": "Strain and stress are positive in tension. The conventional cell's a lies along x and its b in the plane of x and y, and tensors are listed as xx, yy, zz, yz, xz and xy. The elastic dipole is minus the formation energy's slope in the strain, with the atoms' chemical potentials fixed. The relaxation volume is that energy's slope in the pressure, where 1 Å³ is 6.24 meV/GPa. It's the crystal's change of volume at a fixed number of sites. An atom's listed neighbours are only its nearest, and may leave out bonds that are over about a tenth longer. Under biaxial strain the crystal is a film on the named plane with a free face, and under uniaxial stress a bar along the named direction with free sides, both by linear elasticity.", "notes": [], "host_crystal": {"space_group": "Fm-3m", "a_b_c_Å": {"PBEsol": [5.39, 5.39, 5.39], "r²SCAN": [5.386, 5.386, 5.386], "RPBE": [5.479, 5.479, 5.479]}, "volume_per_atom_Å3": {"PBEsol": 13.05, "r²SCAN": 13.02, "RPBE": 13.7}, "bulk_modulus_GPa": {"PBEsol": 160, "r²SCAN": 162, "RPBE": 138}, "elastic_constants_in_PBEsol_GPa": {"C11": 198, "C12": 141, "C44": 81}}, "structure_in_PBEsol": {"point_group_within_0.04_Å": "m-3m", "in_words": "One Mg has 8 Si at 2.51 Å, and lies on a site of Ni, which in the perfect crystal has 8 neighbours at a mean 2.33 Å.", "nearest_atoms_Å": ["Mg 0.00 0.00 0.00", "Si 1.45 1.45 1.45", "Si -1.45 1.45 -1.45", "Si -1.45 -1.45 1.45", "Si -1.45 -1.45 -1.45", "Si 1.45 1.45 -1.45", "Si 1.45 -1.45 1.45", "Si 1.45 -1.45 -1.45", "Si -1.45 1.45 1.45"]}, "Bader_charges_and_volumes_in_PBEsol": "Mg +1.51 e and 4.9 Å³; the perfect host's Ni -0.98 e and 13.4 Å³; the perfect host's Si +0.49 e and 12.9 Å³", "elastic_dipole_eV": {"PBEsol": [17.0, 17.0, 17.0, 0.0, 0.0, 0.0], "r²SCAN": [18.2, 18.2, 18.2, 0.0, 0.0, 0.0], "RPBE": [15.9, 15.9, 15.9, 0.0, 0.0, 0.0]}, "relaxation_volume_Å3": {"PBEsol": 17.0, "r²SCAN": 18.0, "RPBE": 18.5}, "slopes_of_the_formation_energy": {"meV_per_%_of_biaxial_strain": {"(0 0 1)": {"PBEsol": -97, "r²SCAN": -111, "RPBE": -93}}, "meV_per_%_of_strain_under_uniaxial_stress": {"[1 0 0]": {"PBEsol": -28, "r²SCAN": -33, "RPBE": -27}}}, "agreement_of_the_methods": "Each of the defect's volumes and slopes has 3 methods. Of the 3 that aren't close to zero, they agree on every sign, and their range is a median 17% of the largest size.", "series_in_PBEsol": {"hydrostatic_pressure": {"volume_change_%": [-1.5, 0.0, 1.5], "pressure_GPa": [2.49, 0.0, -2.32], "defect": {"change_in_formation_energy_meV": [255, 0, -253], "mean_distance_from_Mg_to_its_8_nearest_Si_Å": [2.488, 2.506, 2.523]}}, "biaxial_strain_on_(0 0 1)": {"strain_%": [-2.0, -1.0, 0.0, 1.0, 2.0], "stress_GPa": [-3.0, -1.44, 0.0, 1.37, 2.76], "volume_change_per_unit_strain": 0.57, "defect": {"change_in_formation_energy_meV": [133, 96, 0, -67, -115], "mean_distance_from_Mg_to_its_8_nearest_Si_Å": [2.496, 2.5, 2.506, 2.514, 2.526]}}, "uniaxial_stress_along_[1 0 0]": {"strain_%": [-1.0, 0.0, 1.0], "stress_GPa": [-0.8, 0.0, 0.81], "volume_change_per_unit_strain": 0.17, "defect": {"change_in_formation_energy_meV": [39, 0, -24], "mean_distance_from_Mg_to_its_8_nearest_Si_Å": [2.504, 2.506, 2.508]}}}, "run_times": ["PBEsol relaxation, in the DFT code (96 atoms): 25 s on 16 vCPUs (AMD EPYC).", "PBEsol relaxation and search for lower states of the perfect supercell, in the DFT code (96 atoms): 55 s on 16 vCPUs (AMD EPYC).", "PBEsol relaxation and search for lower states, in the DFT code (96 atoms): 101 s on 16 vCPUs (AMD EPYC).", "PBEsol relaxations and searches for lower states under strain of the perfect supercell, in the DFT code, 3 runs (96 atoms): 97 to 246 s each on 16 vCPUs (AMD EPYC).", "PBEsol relaxations and searches for lower states under strain, in the DFT code, 3 runs (96 atoms): 143 to 415 s each on 16 vCPUs (AMD EPYC, Intel Xeon).", "r²SCAN relaxation and search for lower states of the perfect supercell, in the DFT code (96 atoms): 91 s on 16 vCPUs (AMD EPYC).", "r²SCAN relaxation and search for lower states, in the DFT code (96 atoms): 202 s on 16 vCPUs (AMD EPYC).", "RPBE relaxation and search for lower states of the perfect supercell, in the DFT code (96 atoms): 55 s on 16 vCPUs (AMD EPYC).", "RPBE relaxation and search for lower states, in the DFT code (96 atoms): 90 s on 16 vCPUs (AMD EPYC)."]}